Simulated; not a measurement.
{"formula": "CsTlPdCl4", "space_group": "Pmmm", "property": "electric field gradients and quadrupole couplings", "method": {"name": "r²SCAN+rVV10", "program": "dft", "known_error": "In our tests on 74 crystals, 83 quadrupole couplings of various elements lay typically 10% from the measured ones, and within 25% four times in five, though small ones can be far off."}, "notes": ["The gradients are for atoms at rest. Vzz is the tensor's principal value of largest size. A coupling is the size of eQVzz/h, for the isotope's tabulated quadrupole moment Q (Stone, IAEA, INDC(NDS)-0833, 2021).", "Spin–orbit coupling is left out, which can move the gradients at and beside Tl. In our tests it moved some heavy elements' by next to nothing, and Bi's in Bi₂Se₃ by over half.", "We haven't compared a gradient at Tl with measurement, so the known error doesn't cover it.", "The remaining notes are on the crystal's structure and ground state.", "In our tests on compounds of Rh, Ir, Pd, Pt or Au with oxygen or a halogen, the gap in r²SCAN+rVV10 was typically 30 to 50% narrower than HSE06's, which may itself be too wide."], "caution": "Some of these results are doubtful; see the notes after them.", "structure": {"cell": {"a": 4.326, "b": 7.014, "c": 7.562}, "sites": [["Cs", "1a", 0, 0, 0], ["Tl", "1g", 0, 0.5, 0.5], ["Pd", "1d", 0.5, 0, 0.5], ["Cl", "4v", 0.5, 0.2353, 0.285]], "relaxed_in": "r²SCAN+rVV10", "starting_structure": "a calculated one from the Open Quantum Materials Database"}, "values": {"sites": {"Cs": {"Vzz_1e21_V_per_m2": 3.58, "asymmetry": 0.86, "isotope": "133Cs", "quadrupole_coupling_size_MHz": 0.297, "highest_NQR_line_MHz": 0.059}, "Tl": {"Vzz_1e21_V_per_m2": -4.8, "asymmetry": 0.57}, "Pd": {"Vzz_1e21_V_per_m2": null}, "Cl": {"Vzz_1e21_V_per_m2": 17.0, "asymmetry": 0.15, "Vzz_axis": "towards a neighbouring Pd", "isotope": "35Cl", "quadrupole_coupling_size_MHz": 33.7, "highest_NQR_line_MHz": 16.9}}}, "ground_state": {"method": "r²SCAN+rVV10", "program": "dft", "energy_above_hull_meV_per_atom": 26, "magnetic_order": "none"}, "notes_on_the_results": {"notes": ["In 10²¹ V/m², Vzz comes out as −18.5 (asymmetry 0.02) at Pd. That isn't given as a value, since it's what is left of large parts that cancel, on which our codes have disagreed.", "By Löwdin's projections, Cl's p orbital along the axis of Vzz holds 1.63 electrons, and the two across it 1.87 each on average. These counts move charge from anions to cations, so they compare only between sites with like neighbours, and to about 0.03 electron. In our tests such counts followed large changes of a gradient, but not always those of about 10%.", "Where the asymmetry is near 1, Vzz's sign and axis say little."]}, "run_times": {"this_property": ["r²SCAN+rVV10 single point with electric field gradients (7 atoms, 168 k-points): 19 s on 4 vCPUs (Intel Xeon).", "r²SCAN+rVV10 single point (7 atoms, 168 k-points): 25 s on 4 vCPUs (Intel Xeon).", "Together these used 2.9 vCPU-minutes."]}}